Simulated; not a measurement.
{"fragment": "Al(C2H5)Cp", "formula": "AlC7H10", "abbreviations": {"Cp": "cyclopentadienyl, C5H5"}, "face": "Al₃Ta(110)", "about": "Part of a network of reactions for the thermal atomic layer deposition of Al3Ta on itself. The slab was cut from the crystal at rev-vdW-DF2's lattice (a = 3.846, c = 8.550 Å), and is 8.1 Å thick, with its lowest 57% of atoms held and Al outermost. In rev-vdW-DF2 it had the lowest surface energy of 23 endings of 9 low-index faces that aren't polar, each in its smallest cell, at chemical potentials midway between those of the film's equilibria with its two neighbouring solids. In rev-vdW-DF2's tests of this slab with Cl, CO and an adatom, a finer k-mesh than the energies' moved an energy of adsorption by up to 0.01 eV (0.7%), a wider cell (where the site was the same) by 0.01 eV (0.6%), and more held layers by 0.04 eV (2.3%), where the percentages are of those energies' mean size.", "method": "Plane-wave PAW DFT. rev-vdW-DF2 made the structures and vibrations, from starts that learned potentials proposed, and r²SCAN+rVV10, optB88-vdW and RPBE are single points on those structures. optB88-vdW is close kin to rev-vdW-DF2, so their agreement shows little, and RPBE has no dispersion, so it binds large fragments too weakly. A star marks what is adsorbed. Each fragment is alone in its cell on a clean face, where a film that grows is crowded and rough. Energies are electronic, with no zero-point energy unless they say so. The slab is Al66Ta18, with its lowest 48 atoms held, in a cell of 1.40 nm² by 25 Å, with a dipole correction. Its k-mesh is 2×2 shifted for structures and 3×3 for energies, which are extrapolated from a Gaussian smearing of 0.2 eV. Each energy had a search for lower electronic states. rev-vdW-DF2's also tested for a magnet, and the other methods have spin only where it found one. Free molecules and solids were relaxed in rev-vdW-DF2 too, in cells and meshes of their own, and each method has one cutoff for them and the slab. Atoms count as bonded within 1.22 times the sum of their covalent radii plus 0.1 Å, and hollows of different stacking aren't told apart. Wavenumbers are with the slab held still, so by the reduced mass the stretch of a bond to one of its atoms is too low, by up to about half where that atom is much the lighter.", "search": "The learned potential PET-MAD relaxed 112 starts, which were made by docking it at random sites. It then tried 96 changes to the lowest. Another learned potential relaxed 144 more starts. DFT relaxed 5 of the proposed structures.", "known_errors": ["Against 9 binding energies of H, O and small molecules on Ru, Rh and Ir, derived from measurements, the mean absolute error was 0.33 eV (29% of the mean size) in rev-vdW-DF2, 0.49 (43%) in r²SCAN+rVV10, 0.33 (29%) in optB88-vdW and 0.29 (25%) in RPBE. In rev-vdW-DF2, all of them were too strong. RPBE's error is mostly that of NH₃ and two alkanes, which it binds too weakly or not at all. In rev-vdW-DF2, 7 differences between them of over 0.2 eV (0.61 on average) were 25% off, and 100% had the right sign. So rev-vdW-DF2 missed our pass mark (0.2 eV and 25%, with differences under 50% off and 85% right in sign). Trends between faces are barely tested. No measured case had a halogen, a precursor or a large ligand, or was on Mo or a compound.", "In all 26 whole reactions that were checked against tabulated enthalpies (of metal halides, carbonyls and RuO₄), all four methods put the way from the gaseous precursor to the film too far uphill, by a mean 1.6 to 1.9 eV a molecule (47% to 57% of the mean size). Their spread doesn't show this error, and how it's shared among the steps is unknown.", "A random 75 early fragments were searched again, about three times as hard and from another seed. In rev-vdW-DF2 that found a state over 0.1 eV lower (3% of a mean formation energy) in 6 of them, by at most 0.8 eV. The larger ones among them had had about 50 to 65 starts on PET-MAD, where later ones have 112."], "first_starts_that_became_something_else_on_PET-MAD": {"Al(Cp)* + C2H5*": 1}, "formation_energy_eV": {"reaction": "Al(solid) + 7 CH4(g) → Al(C2H5)(Cp)* + 9 H2(g)", "rev-vdW-DF2": 6.16, "r²SCAN+rVV10": 7.0, "optB88-vdW": 6.05, "RPBE": 8.11, "range": "2.06 eV, 30% of their mean size (0.95 eV without RPBE)", "signs": "agree"}, "in_rev-vdW-DF2": {"bonded": "Al to 3 Al and 1 Ta; C to 1 Al", "bonds_to_the_slab_Å": {"Al1–Ta(s)": [2.69], "Al1–Al(s)": [2.71, 2.97, 3.03], "C15–Al(s)": [2.53]}, "own_bonds_Å": {"Al1–C2": 2.06, "C2–C5": 1.54, "Al1–C9": 2.53, "Al1–C11": 2.18, "C9–C11": 1.45, "C11–C13": 1.43, "C13–C15": 1.4, "C9–C17": 1.4, "C15–C17": 1.43}, "bader_charge_e": -0.31, "bader_charges_e": {"Al1": 1.23, "C2": -0.69, "C5": 0.02, "C9": -0.15, "C11": -0.41, "C13": -0.11, "C15": -0.21, "C17": -0.14}, "work_function_eV": {"clean": 4.01, "with_it": 3.58}, "d_band_centre_of_the_bonded_atoms_when_clean_eV": 0.47, "largest_move_of_a_slab_atom_Å": 0.11, "wavenumbers_cm-1": "42 51 59 83 91 119 136 139 157 168 204 233 270 347 498 562 583 585 726 754 768 816 821 848 869 876 928 963 981 1002 1046 1052 1102 1163 1196 1237 1330 1360 1363 1389 1402 1433 1435 1447 2868 2902 2905 2963 2967 3091 3104 3113 3122 3128", "poses_and_their_eV_above_it_on_the_structures_mesh": [["Al to 3 Al and 1 Ta; C to 1 Al", 0.0], ["Al to 3 Al and 1 Ta; C to 1 Al", 0.04]], "structure_Å": "Al1 0.00 0.00 1.47; C2 -0.88 -1.43 2.66; H3 -1.72 -2.03 2.25; H4 -1.37 -0.83 3.45; C5 0.13 -2.41 3.29; H6 1.02 -1.89 3.71; H7 -0.31 -3.00 4.10; H8 0.51 -3.12 2.54; C9 -0.51 1.88 3.08; H10 -1.48 1.52 3.40; C11 0.74 1.15 3.17; H12 0.91 0.29 3.82; C13 1.78 2.04 2.75; H14 2.84 1.82 2.78; C15 1.18 3.26 2.37; H16 1.71 4.16 2.08; C17 -0.23 3.15 2.56; H18 -0.95 3.96 2.42; Ta(s) 0.32 0.28 -1.18; Al(s) -1.07 2.44 0.03; Al(s) 1.72 -1.91 -0.02; Al(s) -1.09 -1.96 -0.05; Al(s) 1.73 2.43 0.05"}, "run_times": ["a search for a fragment's poses with the learned potential PET-MAD (102 atoms): 1,542 s on 16 vCPUs (AMD EPYC).", "relaxations with a learned potential, and not DFT (102 atoms): 12 s on one shared H100.", "rev-vdW-DF2 relaxation of a slab, 6 runs (84 to 102 atoms): 35 to 830 s each on 16 vCPUs (AMD EPYC, Intel Xeon).", "rev-vdW-DF2 single point on a slab, with a search for lower electronic states, 3 runs (84 to 102 atoms): 18 to 240 s each on 16 vCPUs (AMD EPYC).", "r²SCAN+rVV10 single point on a slab, with a search for lower electronic states, 2 runs (84 to 102 atoms): 126 to 195 s each on 16 vCPUs (AMD EPYC, Intel Xeon).", "optB88-vdW single point on a slab, with a search for lower electronic states, 2 runs (84 to 102 atoms): 29 to 112 s each on 16 vCPUs (AMD EPYC, Intel Xeon).", "RPBE single point on a slab, with a search for lower electronic states, 2 runs (84 to 102 atoms): 28 to 41 s each on 16 vCPUs (AMD EPYC).", "rev-vdW-DF2 force constants of an adsorbate by finite differences in the DFT code, 3 runs (102 atoms): 506 to 566 s each on 16 vCPUs (AMD EPYC)."]}